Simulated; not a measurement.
{"formula": "Ba4BiPO", "space_group": "I4mm", "property": "band gap", "method": {"name": "HSE06, without phonons or spin–orbit coupling, but for the values that name the coupling", "program": "dft", "known_error": "In our tests on 56 compounds of Tl, Pb or Bi, HSE06 without spin–orbit coupling missed the measured gap by 0.5 eV on average, and was usually too wide."}, "notes": ["The change that spin–orbit coupling makes to the gap is from HSE06 made self-consistent with it.", "In our tests on 16 gaps under 4 eV, HSE06 with the coupling was 0.2 eV narrower than measured on average, and it can be 1 eV narrower in an ionic crystal.", "Coordinates of k are in the reciprocal axes of the conventional cell.", "The remaining notes are on the crystal's structure and ground state.", "The ground state's two gaps alone don't show whether spin–orbit coupling has inverted the bands."], "caution": "Some of these results are doubtful; see the notes after them.", "values": {"band_gap_eV": 1.11, "gap_type": "direct", "valence_top_at": "zone-boundary point k = (0, 0, 1)", "conduction_bottom_at": "zone-boundary point k = (0, 0, 1)", "least_direct_gap_eV": 1.11, "band_gap_with_spin_orbit_eV": 0.69, "least_direct_gap_with_spin_orbit_eV": 0.69}, "structure": {"cell": {"a": 5.148, "c": 18.263}, "sites": [["Ba", "2a", 0, 0, 0], ["Ba", "2a", 0, 0, 0.3603], ["Ba", "4b", 0, 0.5, 0.1601], ["Bi", "2a", 0, 0, 0.8055], ["P", "2a", 0, 0, 0.536], ["O", "2a", 0, 0, 0.1389]], "relaxed_in": "r²SCAN+rVV10", "starting_structure": "a calculated one from the Open Quantum Materials Database"}, "ground_state": {"method": "r²SCAN+rVV10", "program": "dft", "energy_above_hull_meV_per_atom": 2, "band_gap_eV": 0.84, "band_gap_with_spin_orbit_eV": 0.47, "magnetic_order": "none"}, "notes_on_the_results": {"notes": ["In so narrow a gap the coupling may have inverted the bands, which this calculation doesn't check."]}, "run_times": {"this_property": ["HSE06 single point (7 atoms, 64 k-points): 17 s on 16 vCPUs (AMD EPYC).", "HSE06+SOC single point (7 atoms, 64 k-points): 91 s on 16 vCPUs (AMD EPYC).", "Together these used 29 vCPU-minutes."]}}